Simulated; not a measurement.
{"film": "amorphous Ga–Zn oxide (Ga:Zn = 1:5)", "defect": "one added H", "method": "Plane-wave PAW DFT in VASP 6.6.1, with the potentials In_d, Ga_d_GW, Zn, O and H, at 450 eV, in a periodic amorphous cell of about 72 metal atoms, made self-consistent at the one k-point (¼, ¼, ¼). Each run begins with a rough one in PBEsol, which in a charged cell gives a BRMIX warning, as it starts from neutral atoms. Every run is a single point at a structure that r²SCAN relaxed in our DFT code, in a cell that a learned potential had quenched. A defect's structure is a minimum from a search about one site. It needn't be the lowest there, nor its charge the stable one. The cell has one defect for about 100 O, and a uniform background cancels any charge. Its O are matched to the perfect film's by the least movement, which also names any vacant site, and a distance from the defect is from the nearest of that site and its H. r²SCAN and LAK are meta-GGAs, and HSE06 is a screened hybrid. A shift is a core electron's binding energy, as XPS sees it, less its element's mean in the perfect cell. An initial-state shift has no hole, and is that of the depth of r²SCAN's 1s level, for the metals too. A shift with the hole comes from the cost in total energy of taking an electron from one atom's O 1s, In 3d, Ga 2p or Zn 2p shell and out of the cell, while the valence electrons relax, without spin, and the atoms and the other core electrons are held. That cost less the 1s level's depth is set against its mean over eight O, or two atoms of that metal, drawn at random from the perfect cell, and the difference is added to the initial-state shift. A defect's cell is aligned with the perfect one on the levels of the half of the atoms that lie furthest from the defect. The atoms described are any hydroxyl's O, the nearest metal to any H on metal and, where electrons are trapped, the nearby metal or pair of metals whose spheres gain most s electrons in r²SCAN. Beside an H, those must also match the metals that hold the electrons in our DFT code. If that leaves no O or no metal, the most changed one is added, which is that within 4 Å whose 1s level the defect moves most, up or down. In, Ga and Zn count as bonded to O within 2.65, 2.35 and 2.5 Å, and to H within 2.45, 2.2 and 2.25, and H to O within 1.3.", "film's_making": "The film is modelled by 7 cubic, periodic and stoichiometric cells of 150 atoms, with no surface and no hydrogen of their own. A learned potential cooled each from a melt, at 30 K/ps from 1,900 to 700 K, at no pressure. Most compositions were cooled more slowly, but those like this one then tend to crystallise. 1 more of this film's cells was dropped for beginning to crystallise. r²SCAN relaxed the cells to zero pressure, though a cube keeps a shear stress of about 1 GPa, and aged them: it put a vacancy (neutral, and +2) or a proton at each O, or a hydride beside each metal atom, relaxed, undid that and relaxed again, and kept any form that was over 0.04 eV lower with no O–O or metal–metal bond. A wider search can still find lower ones. A sputtered or ALD film isn't made so, and its structure may differ.", "known_errors": "An initial-state shift can have the wrong sign beside a defect: in our first 450 or so defects, r²SCAN's hole added 0.4 to 1.0 eV at a hydroxyl, and took 0.3 to 1.0 eV from a metal with trapped electrons, 0.2 ± 0.1 from a hydride's metal and 0.1 ± 0.2 from an O beside a vacancy. Beside a charged defect that was alone, with no free carriers, the shifts would be roughly 0.2 eV higher for each positive charge and lower for each negative one, which can be 100% of them, and that isn't added. The few drawn atoms leave the zero of the shifts with a hole unsure by about 0.04 eV, or 8% of a shift of 0.5 eV. In five defects' cells, a cutoff of 600 eV or four k-points moved r²SCAN's shifts by at most 0.01 eV, or 2% of their mean size. Between gases, such shifts were within about 5% of those of PySCF with all electrons, though each metal had only two or three gases. No larger cell was tried, and no second code has repeated a film.", "lab_check": "Against hydroxyls' measured O 1s shifts in eight crystalline hydroxides and oxyhydroxides, r²SCAN's were 14% (0.16 eV) off on average, mostly too small, which passes our bar of 25%. LAK's and HSE06's were 12% off. In amorphous InGaZnO₄, ZnGa₂O₄ and ZnAl₂O₄, seven separations of O 1s from a metal's line, less the same in that metal's own oxide, were 92% (0.23 eV) off in r²SCAN, which misses that bar, though the sources themselves scatter by 0.1 to 0.3 eV. The shifts of metal–metal bonds in GaSe and InSe had the right sign and were 33% too small, but are too few for a test. No shift at a vacancy or a hydride was checked.", "series": "XPS shifts: added H atoms in amorphous Ga–Zn oxide (Ga:Zn = 1:5)", "cell": {"name": "cell 4, site 143", "atoms_with_no_defect": "Ga12 Zn60 O78", "side_Å": 12.46, "film's_density_g/cm³": 5.27}, "charge": "−1", "hydrogen_is": "H on metal", "atoms_within_4_Å_of_the_defect_or_described_below,_by_their_numbers_in_this_cell,_xyz_in_Å": "H 150: 0.00 0.00 0.00; Zn 33: 0.18 0.39 -1.58; Zn 68: -1.13 -1.29 -0.13; O 110: 0.75 1.29 1.76; O 145: -0.37 -1.50 -2.12; O 95: -2.84 -0.44 0.12; O 129: -1.15 1.69 -2.16; O 139: -0.76 -2.72 1.03; Zn 55: -2.69 1.05 -1.10; O 143: 1.84 0.93 -2.39; Zn 61: 1.42 0.20 3.17; Ga 2: -0.56 1.95 2.83; Zn 15: 1.81 2.77 1.11; Zn 48: 0.86 -2.95 -1.85; O 118: -2.17 1.09 2.69; Zn 64: -0.96 3.38 -0.95; Zn 62: 3.37 0.58 -1.29; O 99: 3.74 -0.85 -0.05; O 105: 3.37 1.92 0.26; Zn 24: -0.80 -2.35 3.01; O 142: 0.96 3.75 -0.43; Zn 34: 3.04 -2.34 0.81; O 117: 1.86 -3.51 -0.39", "about_this_form": ["This form came from a search for H on metal, which usually isn't the lowest at this charge: in r²SCAN a hydroxyl beside a metal–metal bond is often lower.", "The film doesn't go back once this defect is undone, so its changes include a lasting rearrangement."], "atoms": [{"line": "O 1s of atom 117", "is": "the most changed O within 4 Å", "neighbours_(and_how_many_O_each_metal_has)": "Zn at 1.86 Å (3 O), Zn at 1.99 Å (4 O), Zn at 2.05 Å (4 O), Zn at 2.08 Å (5 O)", "from_the_defect_Å": 4.0, "in_the_perfect_film": "Zn at 1.91 Å (4 O), Zn at 1.94 Å (4 O), Zn at 1.99 Å (4 O), Zn at 2.07 Å (5 O)", "moved_from_there_Å": 0.14, "initial-state_shift_in_r²SCAN_eV": 0.06, "of_which_the_change_from_the_perfect_film_eV": 0.55, "shift_with_the_hole_eV": {"r²SCAN": 0.03, "LAK": 0.01, "HSE06": 0.01}}, {"line": "Zn 2p of atom 33", "is": "the nearest metal to an H on metal", "neighbours": "O at 1.93, 1.95 and 2.03 Å; H at 1.64 Å; nearest metal Zn at 2.58 Å", "from_the_defect_Å": 1.64, "in_the_perfect_film": "O at 1.87, 1.88 and 1.89 Å; nearest metal Zn at 2.88 Å", "moved_from_there_Å": 0.4, "initial-state_shift_in_r²SCAN_eV": 0.29, "of_which_the_change_from_the_perfect_film_eV": -0.36, "shift_with_the_hole_eV": {"r²SCAN": 0.03, "LAK": -0.05, "HSE06": -0.01}}], "other_atoms_within_4_Å": {"columns": "the atom (and its neighbours), its distance from the defect in Å, its initial-state shift in r²SCAN, and the change in that from the perfect film, in eV", "rows": ["Zn 68 (3 O and 1 H, was 4 O) 1.72 0.17 0.01", "O 110 (GaZn2) 2.30 -0.48 -0.23", "O 145 (Zn4) 2.62 0.04 -0.25", "O 95 (GaZn2) 2.88 -0.40 -0.38", "O 129 (Zn4) 2.98 -0.14 -0.28", "O 139 (Zn4) 3.01 -0.31 0.14", "Zn 55 (4 O) 3.09 -0.30 -0.20", "O 143 (Zn4) 3.15 0.34 -0.22", "Zn 61 (4 O) 3.48 0.20 -0.12", "Ga 2 (4 O) 3.49 -0.02 -0.05", "Zn 15 (4 O) 3.49 -0.35 -0.01", "Zn 48 (3 O, was 4 O) 3.59 0.56 0.62", "O 118 (Ga2Zn) 3.62 -0.02 -0.03", "Zn 64 (4 O) 3.64 0.27 -0.02", "Zn 62 (4 O) 3.65 -0.19 0.02", "O 99 (Zn4) 3.83 0.00 0.05", "O 105 (Zn4) 3.89 -0.29 0.02", "Zn 24 (4 O, was 3 O) 3.90 -0.15 -0.81", "O 142 (Zn4) 3.90 0.27 0.01", "Zn 34 (4 O) 3.92 0.12 0.24"]}, "initial-state_shifts_in_r²SCAN_of_the_cell's_78_O": {"mean_change_from_the_perfect_film_of_the_11_within_4_Å_eV": -0.06, "greatest_eV": {"here": 0.48, "at_the_same_sites_in_the_perfect_film": 0.91}, "number_over_+0.8_eV": {"here": 0, "at_the_same_sites_in_the_perfect_film": 1}}, "rough_addition_to_the_shifts_beside_the_defect_if_it_were_alone,_with_no_background_or_free_carriers,_as_a_point_charge_in_the_film's_calculated_static_permittivity_eV": -0.24, "mean_seconds_for_one_hole_on_16_vCPUs,_with_the_last_two_starting_from_r²SCAN's_orbitals": {"the start in PBEsol": 210, "r²SCAN": 252, "LAK": 292, "HSE06": 2510}, "run_times": ["r²SCAN ground state, with core levels and field gradients, in VASP, 2 runs (150 to 151 atoms): 489 to 545 s each on 16 vCPUs (AMD EPYC).", "single points with a core hole in r²SCAN, then LAK, then HSE06, in VASP, 2 runs (151 atoms): 3,046 to 3,485 s each on 16 vCPUs (AMD EPYC, Intel Xeon).", "LAK ground state, with core levels and field gradients, in VASP (151 atoms): 602 s on 16 vCPUs (AMD EPYC).", "HSE06 ground state, with core levels and field gradients, in VASP (151 atoms): 2,282 s on 16 vCPUs (Intel Xeon)."]}